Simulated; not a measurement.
{"formula": "IrMoSe4", "space_group": "P1", "property": "effective masses", "method": {"name": "r²SCAN+rVV10 without spin–orbit coupling or phonons, as the bare bands' conductivity masses, averaged over each edge's carriers at 300 K", "program": "The DFT code and BoltzTraP2 26.3.1", "known_error": "In our tests against HSE06 with spin–orbit coupling, r²SCAN's mean masses were 8% off for the electrons of 12 semiconductors and 13% off for the holes of nine, which were mostly too light."}, "notes": ["The layers lie in the ac plane.", "A carrier's mass is the harmonic mean over directions.", "The distance to the next band is the least at one k-point, among the states within 0.1 eV of the edge.", "Spin–orbit coupling on its heavy atoms can change the masses markedly.", "Coordinates of k are in the reciprocal axes of the conventional cell.", "The remaining notes are on the crystal's structure and ground state.", "With spin–orbit coupling a gap in r²SCAN+rVV10 is usually too narrow, so it needn't be nearer the real one than the gap without."], "caution": "The crystal's structure or ground state is in some doubt; see the notes after the results.", "structure": {"cell": {"a": 5.898, "b": 6.656, "c": 6.965, "alpha": 74.71, "beta": 90, "gamma": 78.08}, "sites": [["Ir", "1a", 0, 0, 0], ["Ir", "1a", 0.0066, 0.9963, 0.5011], ["Mo", "1a", 0.4076, 0.9903, 0.7809], ["Mo", "1a", 0.4076, 0.9905, 0.2242], ["Se", "1a", 0.0617, 0.2664, 0.1824], ["Se", "1a", 0.0633, 0.2671, 0.6833], ["Se", "1a", 0.3468, 0.7027, 0.0755], ["Se", "1a", 0.3778, 0.7341, 0.567], ["Se", "1a", 0.5797, 0.1956, 0.4508], ["Se", "1a", 0.5926, 0.2189, 0.9447], ["Se", "1a", 0.8522, 0.7904, 0.3016], ["Se", "1a", 0.8526, 0.79, 0.8043]], "relaxed_in": "r²SCAN+rVV10", "starting_structure": "a calculated one from the Alexandria database"}, "values": {"electron_mass_mₑ": 2.6, "electron_masses_by_direction_mₑ": {"at 21° from [10−1]": 1.6, "at 8° from [101]": 3.1, "at 12° from the normal to the ac plane": 4.6}, "electron_mass_within_layers_mₑ": 2.1, "electron_density_of_states_mass_mₑ": 5.6, "effective_density_of_conduction_states_at_300_K_per_cm3": 3.3e+20, "conduction_bottom_at": "near k = (0.03, −0.23, 0.22)", "distance_to_the_next_conduction_band_eV": 0.13, "hole_mass_mₑ": 1.8, "hole_masses_by_direction_mₑ": {"at 5° from the normal to the bc plane": 1.3, "at 8° from c": 1.9, "at 9° from b": 2.8}, "hole_mass_within_layers_mₑ": 1.6, "hole_density_of_states_mass_mₑ": 2.7, "effective_density_of_valence_states_at_300_K_per_cm3": 1.1e+20, "valence_top_at": "near k = (0.19, 0.19, 0)", "distance_to_the_next_valence_band_eV": 0.17}, "ground_state": {"method": "r²SCAN+rVV10", "program": "dft", "energy_above_hull_meV_per_atom": 78, "magnetic_order": "none"}, "notes_on_the_results": {"notes": ["The remaining notes are on the crystal's structure and ground state.", "The crystal's relaxation began in space group Cm with 6 atoms in the primitive cell, and didn't keep that symmetry.", "At its size, the gap in r²SCAN+rVV10 is typically 20 to 40% too narrow, by our tests, and can be under half the real one."]}, "run_times": {"this_property": ["r²SCAN+rVV10 single point with band energies, 6 runs (12 atoms, 96 k-points): from 71 s (bands at 2 k-points) to 2.7 min (bands at 320 k-points) on 4 vCPUs (Intel Xeon), summing to 12 min.", "BoltzTraP2, band interpolation and Boltzmann transport (12 atoms, 6 bands, 611 irreducible k-points): 15 s on 4 vCPUs (AMD EPYC).", "Together these used 49 vCPU-minutes."]}}